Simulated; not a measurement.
{"formula": "Mg7Ga5Sn", "space_group": "Imm2", "property": "orbital make-up of the electronic states", "method": {"name": "r²SCAN, with Löwdin's projections of the states", "program": "our DFT code", "known_error": "In our tests on 61 crystals, our DFT code and VASP agreed within 0.05 eV on a centre and 1 point on a share nine times in ten, but another choice of orbitals often changes a share by 10 to 60% of itself, and typically moves a centre by 0.1 eV, or by 0.3 for an early metal's d and 0.7 for a metal's p."}, "notes": ["Our DFT code projects the states on free atoms' orbitals, made orthogonal by Löwdin's method, and our own script averages over energy, so counts and shares are approximate.", "A shell's centre is the mean energy of the middle 80% of its filled states, over all its element's atoms, and its marks are the means around their 10% and 90% points. Its count includes its share of the bonds, so a formally empty shell has one too.", "Energies are from the Fermi level, and states are counted down to −17 eV. A shell may have gaps between its marks, so its centre is a mean and needn't be a level. Weight in a distant band can pull a mark far out, and the centre too.", "Densities of states are of both spins, and are converged to about 5%, except beside narrow peaks and in dips. Those at the Fermi level are averaged over about 0.1 eV, so beside a steep edge they take in its tail.", "The rest of the states lies in shells that aren't named, such as most elements' outer s, or in no orbital, as between the atoms. Most metals' empty p shells aren't projected on, so their neighbours' counts and shares take in part of that weight.", "These states are calculated without spin–orbit coupling, which would split Sn 5p."], "structure": {"cell": {"a": 5.49, "b": 9.664, "c": 10.063}, "sites": [["Mg", "2a", 0, 0, 0], ["Mg", "2a", 0, 0, 0.2957], ["Mg", "2b", 0, 0.5, 0.3673], ["Mg", "4d", 0, 0.3232, 0.12], ["Mg", "4d", 0, 0.3381, 0.6322], ["Ga", "2b", 0, 0.5, 0.8861], ["Ga", "8e", 0.2478, 0.2496, 0.3782], ["Sn", "2a", 0, 0, 0.6967]], "relaxed_in": "r²SCAN", "starting_structure": "a calculated one from the Alexandria database"}, "values": {"filled_shells": {"Ga 4s": {"electrons_per_atom": 1.4, "centre_eV": -6.07, "lower_mark_eV": -9.5, "upper_mark_eV": -1.4}, "Ga 4p": {"electrons_per_atom": 2.8, "centre_eV": -3.38, "lower_mark_eV": -7.6, "upper_mark_eV": -0.7}, "Sn 5s": {"electrons_per_atom": 1.8, "centre_eV": -6.64, "lower_mark_eV": -9.4, "upper_mark_eV": -2.0}, "Sn 5p": {"electrons_per_atom": 3.0, "centre_eV": -2.73, "lower_mark_eV": -5.9, "upper_mark_eV": -0.6}}, "states_at_the_fermi_level_per_eV_per_atom": 0.4, "mean_states_per_eV_per_atom_in_ranges_from_the_fermi_level": {"−1.5 to 0 eV": 0.36, "−0.3 to 0 eV": 0.39, "0 to 0.3 eV": 0.37, "0 to 1.5 eV": 0.39}, "shares_at_the_fermi_level_percent": {"Ga 4p": 41, "Ga 4s": 11, "Sn 5p": 11, "Sn 5s": 1, "the rest": 36}, "states_at_the_fermi_level_per_eV_per_atom_of_its_element": {"Ga 4s": 0.12, "Ga 4p": 0.42, "Sn 5s": 0.077, "Sn 5p": 0.56}}, "ground_state": {"method": "r²SCAN", "program": "our DFT code", "energy_above_hull_meV_per_atom": 144, "magnetic_order": "none"}, "notes_on_the_results": {"notes": ["Within 1.5 eV of the Fermi level the density of states, per eV and atom and averaged over about 0.1 eV, is highest (0.45) at +0.95 eV. Within 1.5 eV of the Fermi level it is lowest (0.34) at the lower end of that range."]}, "run_times": {"this_property": ["Our DFT code, r²SCAN single point with density of states (13 atoms, 8×8×8 k-mesh, 14×14×14 k-mesh for the density of states): 87 s on 16 vCPUs (AMD EPYC)."]}}